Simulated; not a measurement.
{"formula": "CsAuS2", "space_group": "P4/mbm", "property": "Mössbauer parameters", "of": {"nucleus": "197Au"}, "method": {"name": "r²SCAN+rVV10", "program": "dft", "known_error": "Those of linear gold(I) were 11 to 38% too small, and those of square-planar gold(III) up to 1.9 mm/s off, most of all where the measured one is near zero."}, "notes": ["Spin–orbit coupling is left out, which can move the gradients at and beside Au. In our tests it moved some heavy elements' by next to nothing, and Bi's in Bi₂Se₃ by over half.", "The line was fitted to shifts from −1.47 to +2.45 mm/s, so one outside that range may be further off.", "The remaining notes are on the crystal's structure and ground state.", "The gap in r²SCAN+rVV10 is typically 20 to 30% too narrow, by our tests."], "structure": {"cell": {"a": 7.973, "c": 3.581}, "sites": [["Cs", "2a", 0, 0, 0], ["Au", "2d", 0, 0.5, 0], ["S", "4h", 0.1377, 0.6377, 0.5]], "relaxed_in": "r²SCAN+rVV10", "starting_structure": "a calculated one, made by putting other elements into a structure from the Materials Project or the Crystallography Open Database and relaxing it with the learned potential PET-OMat"}, "values": {"sites": {"Au": {"isomer_shift_mm_per_s": null, "quadrupole_splitting_mm_per_s": 2.41, "Vzz_1e21_V_per_m2": 21.5, "asymmetry": 0.61, "Vzz_axis": "at right angles to c"}}}, "ground_state": {"method": "r²SCAN+rVV10", "program": "dft", "energy_above_hull_meV_per_atom": 0, "magnetic_order": "none"}, "notes_on_the_results": {"notes": ["The parameters are for atoms at rest. Velocities are for the γ ray of 77.3 keV. The splitting has the sign of eQVzz, for the ground level's tabulated quadrupole moment Q of +547 mb (Stone, IAEA, INDC(NDS)-0833, 2021).", "At Au the isomer shift comes out as +2.46 mm/s.", "By Löwdin's projections in the DFT code, Au's d orbitals hold 9.35 electrons, and dxy + dx²−y² − (dxz + dyz)/2 − dz² is −0.45, with z along the axis of Vzz. These counts move charge from anions to cations, so they compare only between sites with like neighbours, and to about 0.03 electron. A positive imbalance makes Vzz more positive, but uneven p orbitals, which aren't counted, often outweigh it.", "The isomer shift is against a source in Pt, from the density at the nucleus by a straight line that is fitted to the measured shifts of 12 sites. It misses those by nearly a fifth of their range, so the shift isn't given as a value."]}, "run_times": {"this_property": ["r²SCAN+rVV10 single point with electric field gradients (8 atoms, 192 k-points): 10 s on 4 vCPUs (Intel Xeon).", "r²SCAN+rVV10 single point (8 atoms, 192 k-points): 19 s on 4 vCPUs (Intel Xeon).", "Together these used 1.9 vCPU-minutes."]}}